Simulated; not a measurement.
{"formula": "Ag3PO4", "space_group": "P-43n", "property": "cell", "units": {"volume": "Å³ per atom", "a": "Å"}, "notes": ["The measured volume is a single paper's, mostly at room temperature, and other papers' can differ from it by 1 or 2%.", "A calculated cell leaves out zero-point and thermal expansion, unless its method names them.", "The starting structure is a measured one from the Crystallography Open Database, with 16 atoms in the primitive cell.", "A method without structure_from relaxed the crystal itself. Its time sums all of its runs on this crystal, with any search of magnetic orders. A method with structure_from starts from that ground state, whose runs its time leaves out, and so does one with relaxed_again_from, which then relaxes the crystal by its own method. Runs on elements and free atoms, which many crystals share, are mostly left out too. Machines differ, so like runs' times can differ severalfold. K-points are counted before symmetry."], "calculated": {"the local density approximation": [{"method": "LDA", "program": "our DFT code", "values": {"volume": 12.73, "a": 5.884}, "vCPU_hours": 0.16, "longest_run": "Our DFT code, LDA single point with band energies (16 atoms, 108 k-points, bands at 51 k-points): 23 s on 4 vCPUs (Intel Xeon)"}], "GGAs": [{"method": "AM05", "program": "VASP 6.6.1", "values": {"volume": 13.52, "a": 6.003}}, {"method": "BLYP", "program": "our DFT code", "values": {"volume": 14.93, "a": 6.204}, "vCPU_hours": 0.15, "longest_run": "Our DFT code, BLYP single point with band energies (16 atoms, 5×5×5 k-mesh, bands at 36 k-points): 23 s on 4 vCPUs (Intel Xeon)"}, {"method": "PBE", "program": "VASP 6.6.1", "values": {"volume": 14.23, "a": 6.106}}, {"method": "PBE", "program": "our DFT code", "values": {"volume": 14.25, "a": 6.109}, "vCPU_hours": 0.15, "longest_run": "Our DFT code, PBE single point with band energies (16 atoms, 5×5×5 k-mesh, bands at 36 k-points): 21 s on 4 vCPUs (Intel Xeon)"}, {"method": "PBEsol", "program": "our DFT code", "values": {"volume": 13.34, "a": 5.976}, "vCPU_hours": 0.38, "longest_run": "Our DFT code, PBEsol single point (32 atoms, 54 k-points, spin-polarised, light settings): 38 s on 4 vCPUs (Intel Xeon)"}, {"method": "PBEsol", "program": "VASP 6.6.1", "values": {"volume": 13.34, "a": 5.977}}, {"method": "revPBE", "program": "our DFT code", "values": {"volume": 14.86, "a": 6.195}, "vCPU_hours": 0.15, "longest_run": "Our DFT code, revPBE relaxation (16 atoms, 5×5×5 k-mesh, 5 steps): 20 s on 4 vCPUs (Intel Xeon)"}, {"method": "RPBE", "program": "our DFT code", "values": {"volume": 15.1, "a": 6.229}, "vCPU_hours": 0.13, "longest_run": "Our DFT code, RPBE relaxation (16 atoms, 5×5×5 k-mesh, 5 steps): 21 s on 4 vCPUs (Intel Xeon)"}], "GGAs with dispersion forces": [{"method": "BEEF-vdW", "program": "VASP 6.6.1", "values": {"volume": 14.62, "a": 6.162}}, {"method": "optB86b-vdW", "program": "VASP 6.6.1", "values": {"volume": 13.69, "a": 6.028}}, {"method": "optB88-vdW", "program": "VASP 6.6.1", "values": {"volume": 13.9, "a": 6.058}}, {"method": "PBE+D3", "program": "our DFT code", "values": {"volume": 13.73, "a": 6.034}, "vCPU_hours": 0.14, "longest_run": "Our DFT code, PBE+D3 single point with band energies (16 atoms, 5×5×5 k-mesh, bands at 36 k-points): 20 s on 4 vCPUs (Intel Xeon)"}, {"method": "rev-vdW-DF2", "program": "VASP 6.6.1", "values": {"volume": 13.76, "a": 6.038}}, {"method": "revPBE+D3", "program": "our DFT code", "values": {"volume": 13.76, "a": 6.038}, "vCPU_hours": 0.15, "longest_run": "Our DFT code, revPBE+D3 single point with band energies (16 atoms, 5×5×5 k-mesh, bands at 36 k-points): 21 s on 4 vCPUs (Intel Xeon)"}, {"method": "rVV10", "program": "VASP 6.6.1", "values": {"volume": 14.1, "a": 6.088}}, {"method": "vdW-DF-cx", "program": "VASP 6.6.1", "values": {"volume": 13.47, "a": 5.995}}, {"method": "vdW-DF2", "program": "VASP 6.6.1", "values": {"volume": 15.1, "a": 6.229}}, {"method": "vdW-DF3-opt2", "program": "VASP 6.6.1", "values": {"volume": 13.65, "a": 6.023}}], "meta-GGAs": [{"method": "LAK", "program": "VASP 6.6.1", "values": {"volume": 14.28, "a": 6.114}}, {"method": "MS2", "program": "VASP 6.6.1", "values": {"volume": 13.55, "a": 6.007}}, {"method": "revTPSS", "program": "VASP 6.6.1", "values": {"volume": 13.58, "a": 6.011}}, {"method": "r²SCAN", "program": "our DFT code", "values": {"volume": 13.63, "a": 6.019}, "vCPU_hours": 0.14, "longest_run": "Our DFT code, r²SCAN single point (16 atoms, 256 k-points): 43 s on 4 vCPUs (AMD EPYC 7R43)"}, {"method": "r²SCAN", "program": "VASP 6.6.1", "values": {"volume": 13.62, "a": 6.018}}, {"method": "r²SCAN", "program": "ABINIT 10.8.3", "values": {"volume": 13.64, "a": 6.02}}, {"method": "r²SCAN+D3", "program": "our DFT code", "values": {"volume": 13.41, "a": 5.986}, "vCPU_hours": 0.18, "longest_run": "Our DFT code, r²SCAN+D3 single point with band energies (16 atoms, 108 k-points, bands at 51 k-points): 30 s on 4 vCPUs (Intel Xeon)"}, {"method": "r²SCAN+D4", "program": "our DFT code", "values": {"volume": 13.44, "a": 5.991}, "vCPU_hours": 0.2, "longest_run": "Our DFT code, r²SCAN+D4 single point with band energies (16 atoms, 108 k-points, bands at 51 k-points): 30 s on 4 vCPUs (Intel Xeon)"}, {"method": "r²SCAN+rVV10", "program": "our DFT code", "values": {"volume": 13.39, "a": 5.984}, "vCPU_hours": 0.24, "longest_run": "Our DFT code, r²SCAN+rVV10 single point with band energies (16 atoms, 108 k-points, bands at 20 k-points): 28 s on 4 vCPUs (Intel Xeon)"}, {"method": "SCAN", "program": "VASP 6.6.1", "values": {"volume": 13.51, "a": 6.001}}], "hybrid functionals": [{"method": "B3LYP", "program": "our DFT code", "values": {"volume": 14.47, "a": 6.14}, "vCPU_hours": 1.7, "longest_run": "Our DFT code, B3LYP single point (16 atoms, 54 k-points, spin-polarised): 77 s on 16 vCPUs (Intel Xeon)"}, {"method": "HSE06", "program": "our DFT code", "values": {"volume": 13.96, "a": 6.067}, "vCPU_hours": 2.0, "longest_run": "Our DFT code, HSE06 single point (16 atoms, 54 k-points, spin-polarised): 1.9 min on 16 vCPUs (Intel Xeon)"}, {"method": "HSE06", "program": "VASP 6.6.1", "values": {"volume": 13.98, "a": 6.07}}, {"method": "HSE06+D3", "program": "our DFT code", "values": {"volume": 13.39, "a": 5.984}, "vCPU_hours": 2.0, "longest_run": "Our DFT code, HSE06+D3 single point (16 atoms, 54 k-points, spin-polarised): 91 s on 16 vCPUs (Intel Xeon)"}, {"method": "HSEsol", "program": "our DFT code", "values": {"volume": 13.29, "a": 5.969}, "vCPU_hours": 2.5, "longest_run": "Our DFT code, HSEsol relaxation (16 atoms, 54 k-points, 5 steps): 2.9 min on 16 vCPUs (Intel Xeon)"}, {"method": "PBE0", "program": "our DFT code", "values": {"volume": 13.92, "a": 6.061}, "vCPU_hours": 2.8, "longest_run": "Our DFT code, PBE0 single point (16 atoms, 54 k-points, spin-polarised): 2.5 min on 16 vCPUs (Intel Xeon)"}, {"method": "r²SCAN0", "program": "our DFT code", "values": {"volume": 13.55, "a": 6.008}, "vCPU_hours": 2.1, "longest_run": "Our DFT code, r²SCAN0 single point (16 atoms, 54 k-points, spin-polarised): 1.8 min on 16 vCPUs (Intel Xeon)"}, {"method": "r²SCANh", "program": "our DFT code", "values": {"volume": 13.59, "a": 6.014}, "vCPU_hours": 1.8, "longest_run": "Our DFT code, r²SCANh single point (16 atoms, 54 k-points, spin-polarised): 78 s on 16 vCPUs (Intel Xeon)"}]}, "without_a_value": [{"methods": ["r²SCAN-L in VASP"], "why": "Our set-up doesn't run it."}, {"methods": ["OFR2 in VASP"], "why": "Our set-up doesn't run it."}]}